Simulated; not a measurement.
{"formula": "Rb4KNp3O12", "space_group": "Im-3m", "property": "band gap", "method": {"name": "HSE06, without phonons or spin–orbit coupling", "program": "dft", "known_error": "We have no test on such magnets, and in our tests on four magnetic dioxides of actinides HSE06 missed the measured gap by 0.3 eV on average."}, "notes": ["Spin–orbit coupling, which is left out, splits a partly filled f shell, and may change this gap markedly.", "The remaining notes are on the crystal's structure and ground state.", "A partly filled 5f shell has several states in r²SCAN, and a calculation can end in one that is up to 0.1 eV per atom above the lowest, with another gap and another ranking of the magnetic orders.", "The ground state's moments on neptunium are the spins alone, without the orbital moments that spin–orbit coupling brings. The real moments on neptunium, and their order, may be quite different, or they may vanish.", "r²SCAN puts the filled 5f levels of neptunium too high and the empty ones too low, so the real gap may be much wider than r²SCAN's, as it was by 1.5 to 2 eV in our tests of three dioxides.", "r²SCAN can choose the wrong magnetic order, or give one to a crystal that really has none."], "caution": "The crystal's structure or ground state is in some doubt; see the notes after the results.", "structure": {"cell": {"a": 8.771}, "sites": [["Rb", "8c", 0.25, 0.25, 0.25], ["K", "2a", 0, 0, 0], ["Np", "6b", 0, 0.5, 0.5], ["O", "12d", 0.25, 0, 0.5], ["O", "12e", 0.2897, 0, 0]], "relaxed_in": "r²SCAN", "starting_structure": "a calculated one from the Alexandria database"}, "values": {"band_gap_eV": 2.86, "gap_type": "indirect, but nearly direct", "valence_top_at": "N", "conduction_bottom_at": "H", "least_direct_gap_eV": 2.88, "least_direct_gap_at": "N", "band_gap_with_spin_orbit_eV": null}, "ground_state": {"method": "r²SCAN", "program": "dft", "energy_above_hull_meV_per_atom": 0, "band_gap_eV": 0.57, "band_gap_with_spin_orbit_eV": 0.4, "magnetic_order": "antiferromagnetic"}, "notes_on_the_results": {"notes": ["HSE06 with spin–orbit coupling isn't set up here for magnets. The change that the coupling makes in r²SCAN would leave a gap of 2.69 eV, but what it does to this partly filled shell there needn't hold in HSE06.", "The remaining notes are on the crystal's structure and ground state.", "A distortion to a lower symmetry shifts atoms by up to 0.07 Å, which is averaged out in the structure that is given."]}, "run_times": {"this_property": ["HSE06 single point with band energies, 2 runs (20 atoms, 3×3×3 k-mesh, bands at 5 k-points, spin-polarised): 3.8 to 5.1 min each on 16 vCPUs (Intel Xeon).", "PBEsol+U single point, 2 runs (20 atoms, 2×2×2 k-mesh, spin-polarised): 31 to 41 s each on 4 vCPUs (Intel Xeon).", "PBEsol+U search for the lowest filling of the orbitals (20 atoms, 2×2×2 k-mesh, spin-polarised, light settings): 2.3 min on 4 vCPUs (Intel Xeon).", "Together these used 2.6 vCPU-hours."]}}